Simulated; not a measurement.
{"formula": "Sc2NiAuC", "space_group": "P4/mmm", "property": "electric field gradients and quadrupole couplings", "method": {"name": "r²SCAN", "program": "our DFT code", "known_error": "These runs use's own PAW data, which differ from the ground state's."}, "notes": ["The gradients are for atoms at rest. Vzz is the tensor's principal value of largest size. A coupling is the size of eQVzz/h, for the isotope's tabulated quadrupole moment Q (Stone, IAEA, INDC(NDS)-0833, 2021).", "Spin–orbit coupling is left out, which can move the gradients at and beside Au. In our tests it moved some heavy elements' by next to nothing, and Bi's in Bi₂Se₃ by over half."], "caution": "Some of these results are doubtful; see the notes after them.", "structure": {"cell": {"a": 4.567, "c": 3.671}, "sites": [["Sc", "2e", 0, 0.5, 0.5], ["Ni", "1a", 0, 0, 0], ["Au", "1c", 0.5, 0.5, 0], ["C", "1b", 0, 0, 0.5]], "relaxed_in": "r²SCAN", "starting_structure": "a calculated one from the Alexandria database"}, "values": {"sites": {"Sc": {"Vzz_1e21_V_per_m2": -8.06, "asymmetry": 0.06, "isotope": "45Sc", "quadrupole_coupling_size_MHz": 42.9, "highest_NQR_line_MHz": 9.19}, "Ni": {"Vzz_1e21_V_per_m2": -5.54, "asymmetry": 0.0, "isotope": "61Ni", "quadrupole_coupling_size_MHz": 21.7, "highest_NQR_line_MHz": 10.8}, "Au": {"Vzz_1e21_V_per_m2": -7.54, "asymmetry": 0.0, "Vzz_axis": "along c", "isotope": "197Au", "quadrupole_coupling_size_MHz": 99.8, "highest_NQR_line_MHz": 49.9}, "C": {"Vzz_1e21_V_per_m2": -1.04, "asymmetry": 0.0}}}, "ground_state": {"method": "r²SCAN", "program": "our DFT code", "energy_above_hull_meV_per_atom": 13, "magnetic_order": "none"}, "notes_on_the_results": {"notes": ["By Löwdin's projections in our DFT code, Au's d orbitals hold 9.63 electrons, and dxy + dx²−y² − (dxz + dyz)/2 − dz² is +0.04, with z along the axis of Vzz. These counts move charge from anions to cations, so they compare only between sites with like neighbours, and to about 0.03 electron. A positive imbalance makes Vzz more positive, but uneven p orbitals, which aren't counted, often outweigh it.", "The gradient at Au is less sure than the known error says. Those of linear gold(I) were 11 to 38% too small, and those of square-planar gold(III) up to 1.9 mm/s off, most of all where the measured one is near zero.", "The gradient at Ni is less sure than the known error says. In our repeats of gradients over 0.3 × 10²¹ V/m² that passed our other checks, our DFT code's and VASP's sizes differed by over a quarter at 17 of 48 sites of Ni, against 4% of the sites of most other elements.", "At Sc, Ni and C, a coarser mesh of k-points may change the gradient by up to a quarter, or by 0.04 × 10²¹ V/m² where it is small."]}, "run_times": {"this_property": ["Our DFT code, r²SCAN single point with electric field gradients (5 atoms, 4,860 k-points): 44 s on 4 vCPUs (Intel Xeon).", "Our DFT code, r²SCAN single point with electric field gradients on a coarser k-mesh as a check (5 atoms, 2,420 k-points): 41 s on 4 vCPUs (Intel Xeon).", "Our DFT code, r²SCAN single point (5 atoms, 1,152 k-points): 17 s on 4 vCPUs (AMD EPYC).", "Together these used 6.8 vCPU-minutes."]}}